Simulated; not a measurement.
{"formula": "Y3Ag2Al4", "space_group": "C2/m", "property": "Bader charges", "method": {"name": "r²SCAN, with Bader's analysis of the density", "program": "our DFT code", "known_error": "In our tests on over 100 crystals, our DFT code's and VASP's mean charges of an element differed by 0.01 e in the median, and by about 0.3 e at most, in perchlorates, where our DFT code's match a calculation with all the electrons."}, "notes": ["Sites are numbered by element in the order of the structure's list, and are given only where an element's atoms differ by 0.05 e or more.", "A Bader charge is not an oxidation state: in a salt it's usually smaller, and in an alloy it also counts how the atoms share the space.", "Our own script averages the atoms' charges, and gives any maximum of the density on a bond between two like atoms of a non-metal or metalloid to those atoms.", "Electrons between the atoms, as in an electride, count as an atom's unless the density has a maximum there."], "structure": {"cell": {"a": 10.717, "b": 4.582, "c": 8.639, "beta": 114.11}, "sites": [["Y", "2a", 0, 0, 0], ["Y", "4i", 0.3272, 0, 0.3431], ["Ag", "4i", 0.4003, 0, 0.7316], ["Al", "4i", 0.0299, 0, 0.3663], ["Al", "4i", 0.2628, 0, 0.9266]], "relaxed_in": "r²SCAN", "starting_structure": "a calculated one from the Alexandria database"}, "values": {"mean_charges_e": {"Y": 1.58, "Ag": -1.76, "Al": -0.31}, "charges_of_unlike_sites_e": {"Al1": -0.21, "Al2": -0.41}, "mean_basin_volumes_Å3": {"Y": 16.6, "Ag": 29.3, "Al": 21.3}}, "ground_state": {"method": "r²SCAN", "program": "our DFT code", "energy_above_hull_meV_per_atom": 20, "magnetic_order": "none"}, "run_times": {"this_property": ["Our DFT code, r²SCAN single point with Bader charges (9 atoms, 450 k-points): 11 s on 16 vCPUs (AMD EPYC)."]}}